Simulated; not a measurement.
{"material": "amorphous Zr₇₂Zn₂₈ oxide", "family": "optical oxide films and glasses", "design": {"base": "Zr", "second": "Zn", "second_percent": 28, "third": null, "third_percent": 0, "fourth": null, "fourth_percent": 0}, "nominal_atomic_percent": {"O": 63.24, "Zn": 10.29, "Zr": 26.47}, "method": "One cell of this glass, which learned potentials quenched from the melt and DFT then relaxed. One cell's values scatter about the glass's. Springs kept the hot anions from pairing. So fast a quench leaves more disorder than a real glass has, and the composition may really crystallise or unmix. VASP then calculated the cells in r²SCAN+rVV10 at one k-point, without spin. A cell counts as relaxed if no force is over 0.15 eV/Å. A learned potential proposes how the ions follow a strain or a field, and directions in which it slides are pinned. That can leave one cell's modulus a fifth too high. The moduli are Voigt's averages, an upper bound. Neighbours are counted within 1.32 times the cation's usual distance to its three nearest anions, and their means are over the cations. The mean bond length averages each kind of bond's median. The formation energy is from the elements' crystals and molecules, whose runs had their own cutoff and k-meshes, with no correction. The electrons' responses are plain r²SCAN's. The spectrum is of independent electrons on a finer mesh, with the empty bands raised by HSE06's shift. Tauc's line is fitted where α is 30,000 to 200,000 per cm, and no gap is given where it ends well below the cells' lowest transitions. The index is at 633 nm, from ε∞ in a finite field, with that spectrum's dispersion.", "check_against_measurements": {"summary": "Against measurements on dense films and bulk glasses of oxides and oxynitrides, this method's mean error, and its root-mean-square error in a change, were: density 1% low and 5% (45 cases); Young's modulus 18% low and 21% (29 cases); index 1% high and 3% (34 cases); dielectric constant κ 3% low and 37% (76 cases); Tauc gap 13% low and 23% (31 cases, and 1 with no value). Over amorphous materials of all sorts, they were 1% high and 2% for 50 bond lengths, and 1% high and 13% for 53 coordination numbers. No formation energy or thermal conductivity was compared.", "properties": {"density": {"bar": "met", "least_change_taken_as_resolved": "12%"}, "Young's modulus": {"bar": "missed, with an error in a change of 21% (23% among films), against a bar of 11% and 64% for predicting no change", "least_change_taken_as_resolved": "26%"}, "refractive index": {"bar": "missed, with an error in a change of 4.1% among films, against a bar of 3.5% and 19% for predicting no change", "least_change_taken_as_resolved": "7%"}, "dielectric constant κ": {"bar": "missed, with an error in a change of 37% (45% among films), against a bar of 15% and 90% for predicting no change", "least_change_taken_as_resolved": "57%"}, "Tauc gap": {"bar": "missed, with an error in a change of 23%, against a bar of 9% and 39% for predicting no change", "least_change_taken_as_resolved": "26%"}, "mean bond length": {"bar": "missed, with an error in a change of 2.7% among films, against a bar of 2% and 22% for predicting no change", "least_change_taken_as_resolved": "4%"}, "mean coordination number": {"bar": "missed, with an error in a change of 13% (15% among films), against a bar of 10% and 69% for predicting no change", "least_change_taken_as_resolved": "17%"}}}, "known_limit": "In the comparison with measurements, five of nine films with much La or Zr had a calculated κ of 1.6 to 1.8 times the measured one, though two of LaLuO₃ had a third too little. So a rise in κ that comes from adding either may not be real.", "atoms_in_the_cell": {"O": 63, "Zn": 11, "Zr": 26}, "density_g_per_cm3": 5.365, "youngs_modulus_gpa": 116.943, "mean_coordination": 5.73, "mean_bond_length_angstrom": 2.091, "formation_energy_ev_per_atom": -3.191, "bulk_modulus_gpa": 122.869, "shear_modulus_gpa": 43.591, "failures": [], "structure_from_the_learned_potential": {"cubic_cell_side_angstrom": 10.851, "positions_angstrom": {"O": [[0.162, 9.315, 9.282], [1.613, 5.412, 5.218], [3.018, 2.99, 0.045], [7.184, 4.365, 4.734], [8.147, 8.184, 8.989], [5.943, 5.977, 2.903], [3.294, 4.507, 3.182], [4.961, 9.454, 2.181], [9.183, 10.407, 7.696], [5.313, 4.002, 0.655], [4.233, 8.191, 10.626], [0.842, 0.78, 10.716], [3.122, 5.559, 10.27], [10.815, 7.857, 6.222], [10.784, 9.857, 2.433], [9.083, 10.007, 4.227], [10.21, 6.352, 8.289], [8.662, 1.999, 6.221], [3.339, 7.155, 2.51], [6.584, 0.584, 7.328], [7.259, 0.165, 1.805], [9.461, 8.093, 0.993], [5.631, 2.269, 9.359], [0.29, 4.21, 7.431], [5.416, 8.727, 8.057], [3.628, 0.123, 3.792], [0.227, 0.792, 5.355], [0.41, 3.441, 10.325], [10.077, 2.208, 2.713], [2.399, 9.689, 1.257], [7.946, 0.86, 9.552], [10.265, 3.894, 4.87], [1.99, 2.346, 2.496], [8.578, 5.098, 2.565], [1.622, 9.558, 4.539], [7.33, 2.863, 1.943], [8.129, 4.463, 7.948], [5.494, 5.566, 8.462], [6.095, 10.207, 4.853], [6.085, 3.235, 6.901], [6.541, 6.611, 0.241], [3.999, 8.077, 4.818], [7.549, 9.002, 6.53], [7.374, 1.39, 4.164], [1.971, 2.645, 5.444], [8.588, 6.129, 5.908], [9.225, 5.528, 0.065], [9.605, 2.424, 8.521], [7.493, 8.118, 2.849], [3.429, 0.398, 9.542], [0.759, 4.803, 2.007], [3.668, 0.259, 6.671], [4.933, 2.332, 3.589], [6.156, 6.837, 5.428], [6.061, 10.352, 10.309], [3.155, 3.267, 8.219], [0.84, 1.194, 7.97], [0.979, 7.332, 0.778], [7.792, 3.363, 10.294], [4.878, 1.174, 1.24], [4.468, 4.86, 5.709], [9.482, 10.482, 0.29], [9.977, 7.009, 3.666]], "Zn": [[8.277, 7.264, 10.576], [2.912, 7.065, 0.621], [10.708, 8.725, 4.483], [5.334, 7.23, 9.424], [4.688, 1.057, 8.038], [10.559, 0.556, 3.565], [2.829, 4.126, 6.479], [5.81, 7.7, 1.76], [1.706, 4.623, 0.272], [0.44, 2.196, 1.193], [5.476, 3.218, 5.092]], "Zr": [[7.817, 6.431, 4.017], [5.553, 8.696, 6.052], [9.832, 4.459, 9.171], [7.101, 9.886, 8.616], [4.436, 4.16, 9.588], [1.33, 3.877, 3.8], [10.313, 6.322, 1.786], [10.027, 0.493, 9.361], [6.75, 1.57, 0.274], [8.673, 9.632, 2.16], [4.313, 6.132, 4.072], [7.497, 2.44, 8.15], [7.278, 4.681, 0.929], [5.675, 0.454, 3.193], [6.682, 5.2, 6.723], [4.204, 10.135, 0.231], [2.356, 0.536, 5.32], [2.095, 1.851, 9.412], [10.64, 2.371, 6.581], [3.879, 2.967, 1.959], [10.616, 5.766, 6.152], [8.437, 3.047, 3.711], [3.047, 9.081, 3.188], [7.955, 0.045, 5.701], [0.474, 9.355, 0.525], [9.896, 8.36, 7.914]]}}, "structure_relaxed_by_dft": {"cubic_cell_side_angstrom": 10.826, "positions_angstrom": {"O": [[0.233, 9.294, 9.241], [1.595, 5.38, 5.189], [3.03, 3.017, 0.029], [7.134, 4.399, 4.71], [8.199, 8.163, 8.967], [5.845, 6.025, 2.892], [3.271, 4.508, 3.175], [4.891, 9.493, 2.251], [9.188, 10.339, 7.635], [5.365, 3.924, 0.614], [4.395, 8.123, 0.018], [0.792, 0.813, 10.679], [3.208, 5.576, 10.232], [10.825, 7.816, 6.182], [10.779, 9.825, 2.42], [9.046, 9.977, 4.204], [10.219, 6.319, 8.246], [8.63, 1.979, 6.231], [3.182, 7.167, 2.593], [6.557, 0.592, 7.324], [7.229, 0.176, 1.789], [9.473, 8.055, 1.013], [5.607, 2.231, 9.318], [0.329, 4.192, 7.388], [5.386, 8.69, 8.159], [3.569, 0.198, 3.883], [0.211, 0.788, 5.335], [0.464, 3.453, 10.266], [10.077, 2.232, 2.723], [2.384, 9.671, 1.224], [7.948, 0.854, 9.52], [10.223, 3.877, 4.856], [2.001, 2.328, 2.459], [8.532, 5.121, 2.555], [1.583, 9.561, 4.585], [7.365, 2.848, 1.909], [8.172, 4.456, 7.856], [5.518, 5.553, 8.452], [6.077, 10.184, 4.818], [6.068, 3.274, 6.893], [6.598, 6.535, 0.208], [3.89, 8.107, 4.853], [7.391, 9.029, 6.561], [7.351, 1.412, 4.162], [2.004, 2.585, 5.428], [8.526, 6.192, 5.881], [9.262, 5.482, 0.059], [9.639, 2.389, 8.502], [7.437, 8.121, 2.76], [3.382, 0.398, 9.536], [0.765, 4.762, 1.985], [3.822, 10.656, 6.648], [4.946, 2.376, 3.562], [6.059, 6.904, 5.422], [6.032, 10.364, 10.275], [3.149, 3.24, 8.183], [0.927, 1.163, 7.877], [0.986, 7.268, 0.725], [7.798, 3.367, 10.195], [4.839, 1.172, 1.238], [4.417, 4.88, 5.725], [9.442, 10.391, 0.251], [9.934, 6.983, 3.672]], "Zn": [[8.317, 7.229, 10.548], [2.929, 7.025, 0.678], [10.65, 8.702, 4.449], [5.331, 7.191, 9.454], [4.671, 0.881, 8.053], [10.604, 0.56, 3.524], [2.758, 4.143, 6.475], [5.743, 7.689, 1.684], [1.737, 4.669, 0.233], [0.427, 2.252, 1.177], [5.414, 3.246, 5.104]], "Zr": [[7.707, 6.48, 3.999], [5.333, 8.84, 6.122], [9.822, 4.435, 9.127], [7.113, 9.834, 8.595], [4.473, 4.116, 9.513], [1.338, 3.813, 3.777], [10.288, 6.274, 1.804], [10.006, 0.46, 9.317], [6.725, 1.581, 0.255], [8.645, 9.625, 2.136], [4.251, 6.174, 4.12], [7.485, 2.448, 8.107], [7.304, 4.665, 0.883], [5.65, 0.484, 3.205], [6.667, 5.256, 6.694], [4.207, 10.148, 0.268], [2.347, 0.448, 5.455], [2.062, 1.886, 9.4], [10.618, 2.356, 6.552], [3.885, 3.002, 1.943], [10.566, 5.743, 6.1], [8.407, 3.071, 3.699], [2.994, 9.114, 3.194], [7.918, 0.032, 5.678], [0.474, 9.287, 0.504], [9.949, 8.321, 7.891]]}}, "run_times": ["melt and quench on the learned potential PET-MAD-S 1.6 (with VASP's single points, to correct its pressure), 6 runs (98 to 100 atoms): 3,828 to 11,775 s each on 4 vCPUs (AMD EPYC, Intel Xeon).", "r²SCAN+rVV10 relaxation in VASP, 6 runs (98 to 100 atoms): 528 to 1,816 s each on 16 vCPUs (AMD EPYC, Intel Xeon).", "r²SCAN response to a field in VASP, 4 runs (98 atoms): 1,162 to 2,979 s each on 16 vCPUs (AMD EPYC, Intel Xeon).", "r²SCAN+rVV10 force constants in VASP, 4 runs (98 atoms): 1,215 to 1,855 s each on 16 vCPUs (AMD EPYC, Intel Xeon).", "r²SCAN+rVV10 elastic constants in VASP, 6 runs (98 to 100 atoms): 1,251 to 3,503 s each on 16 vCPUs (AMD EPYC, Intel Xeon).", "HSE06 levels in VASP, 4 runs (98 atoms): 189 to 397 s each on 16 vCPUs (AMD EPYC, Intel Xeon).", "r²SCAN optical spectrum in VASP, 4 runs (98 atoms): 671 to 1,177 s each on 16 vCPUs (AMD EPYC, Intel Xeon)."]}